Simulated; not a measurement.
{"formula": "SnP3", "space_group": "R-3m", "property": "surface energy and work function", "of": {"face": "(0 0 0 1)", "termination": "Sn, with 3 P at 0.33 Å beneath it as cut"}, "method": {"name": "r²SCAN on a slab", "program": "dft", "known_error": "In our r²SCAN tests, work functions were 0.2 eV too low on average and up to 0.7 (37 faces of 16 crystals), and five elements' mean surface energies within 21% of measurement; compounds' are untested."}, "notes": ["The surface stress is rough: in our test on one face of a metal, it went from 0.8 to 1.9 N/m with the mesh and the thickness.", "The cut breaks 12.6 Sn–P (2.97 Å) bonds per nm², for the two new faces together.", "The slab is bare and stoichiometric. A learned potential (PET-OMat) chose its cut and starting positions, from which r²SCAN relaxed it. A reconstruction may have been missed, and no other thickness was tried.", "The values leave out spin–orbit coupling."], "caution": "Some of these results are doubtful; see the notes after them.", "values": {"surface_energy_J_per_m2": 0.19, "work_function_eV": 4.68, "tensile_surface_stress_averaged_over_directions_N_per_m": 1.1, "outer_atoms_move_out_from_slab_middle_A": {"Sn": -0.06}}, "structure": {"cell": {"a": 7.401, "c": 10.769}, "sites": [["Sn", "6c", 0, 0, 0.2456], ["P", "18h", 0.1532, 0.8468, 0.5481]], "relaxed_in": "r²SCAN", "starting_structure": "a measured one from the Crystallography Open Database", "slab": {"atoms": 24, "thickness_A": 10.8, "surface_cell": {"a": 7.4, "b": 7.4, "gamma": 120.0}}}, "ground_state": {"method": "r²SCAN", "program": "dft", "energy_above_hull_meV_per_atom": 12, "magnetic_order": "none"}, "notes_on_the_results": {"notes": ["The atoms of so soft a crystal can stay where the learned potential left them, with forces under the limit, so the outer atoms' moves are unsure."]}, "run_times": {"this_property": ["The learned potential PET-OMat, first guess at the structure, which DFT may not use (8 atoms): 9 s on 4 vCPUs (AMD EPYC).", "The learned potential PET-OMat, screening and relaxations of candidate slabs, 3 runs (at most 112 atoms): from 39 s (1 face) to 4.0 min (13 faces) on 16 vCPUs (AMD EPYC), summing to 5.7 min.", "r²SCAN relaxation in a fixed cell, 3 runs (24 atoms, cell with vacuum): from 13 s (25 k-points, 5 steps) to 33 s (49 k-points, 7 steps) on 16 vCPUs (AMD EPYC), summing to 65 s.", "r²SCAN single point, 6 runs: from 11 s (8 atoms, 1,200 k-points) to 28 s (24 atoms, 100 k-points, cell with vacuum) on 16 vCPUs (AMD EPYC), summing to 1.7 min.", "Together these used 2.3 vCPU-hours.", "These runs were for 3 cuts of its faces together."]}}